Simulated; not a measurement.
{"material": "MnPt₃ on 4H-SiC(0001)", "family": "contacts to silicon carbide", "design": {"semiconductor": "4H-SiC", "face": "(0001)", "contact": "MnPt3"}, "method": "Our DFT code. The contact is strained by up to 7% to fit the semiconductor's face, in up to eight orientations. For each, the learned potential PET-MAD searches where the two crystals end and how their outer atoms lie. Cells are ranked by its interface energy plus its energy for straining 1 nm of the contact. The lowest four, of those within 0.4 J/m² of the lowest, are relaxed in r²SCAN with PAW at 480 eV. Each alternates semiconductor and contact, with no vacuum and two interfaces, which are searched separately. Unless the face is polar, its barrier is the mean of the two. The electrostatic potential in the semiconductor's middle places the bulk's HSE06 band edges against r²SCAN's Fermi level, and the result is the mean over the cells. A cell's k-mesh is shifted to leave out the zone's centre and its other high-symmetry points, so that r²SCAN's narrow gap holds the Fermi level back less. VASP supplied the edges' small steps from the k-mesh to the true extrema, and the valence edge's rise by spin–orbit coupling.", "check_against_measurements": {"summary": "This method failed its comparison with measurements on such contacts. Against 8 published barriers of cleanly laid or reacted contacts on bare 6H-SiC, it was 0.39 eV off (root mean square), and 0.18 eV too high on average. Seven more, on oxygen-covered 3C-SiC, were 0.71 eV too low. Over all 15, the difference between two contacts was 0.51 eV off, which is worse than the 0.41 eV of predicting none, and had the right sign in only 12 of 23 pairs that differ by 0.2 eV or more. Most compounds, and interface energies, are unchecked. The calculated gaps are 0.11 to 0.14 eV under the measured ones in Hara's thesis (Kyoto University). So these values are this method's, and aren't known to be a real contact's.", "properties": {}}, "no_result": "1 of its 1 cells gave no result, as their electrons didn't reach self-consistency, their distances or energies were impossible, or their runs were lost.", "run_times": ["structure search with the learned potential PET-MAD, 3 runs (79 to 250 atoms): 549 to 1,170 s each on 16 vCPUs (AMD EPYC, Intel Xeon).", "r²SCAN relaxation in our DFT code (79 atoms): 5,929 s on 16 vCPUs (Intel Xeon).", "a step, with no result: 3,515 s on 16 vCPUs (Intel Xeon)."]}